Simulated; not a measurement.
{"formula": "La5Sn13", "space_group": "Immm", "property": "Mössbauer parameters", "of": {"nucleus": "119Sn"}, "method": {"name": "r²SCAN", "program": "dft", "known_error": "In our tests its isomer shifts missed 27 measured ones by 0.12 mm/s on average, and its splittings were typically a quarter off, and too large for tin(II)."}, "notes": ["The parameters are for atoms at rest. Velocities are for the γ ray of 23.87 keV. The splitting has the sign of eQVzz, for the excited level's tabulated quadrupole moment Q of −132 mb (Stone, IAEA, INDC(NDS)-0833, 2021). A site's number counts its element's sites in the structure's order.", "The isomer shift is against CaSnO₃ or SnO₂, from the density at the nucleus by a straight line that is fitted to the measured shifts of 27 sites. How well it ranks similar crystals hasn't been tested.", "Spin–orbit coupling is left out, which can move the gradients at and beside Sn. In our tests it moved some heavy elements' by next to nothing, and Bi's in Bi₂Se₃ by over half.", "Where the asymmetry is near 1, the signs and Vzz's axis say little.", "The remaining notes are on the crystal's structure and ground state.", "r²SCAN puts grey tin, the reference for Sn, about 0.1 eV per atom too far below white tin, the metal (against the real difference in Mehl et al., arXiv:2010.07168). So a metal's formation energy can be about 0.1 eV too high for each Sn atom, as our fit to measured intermetallics also finds, with a wide scatter. That changes its energy above the hull only where elemental Sn is a competing phase."], "values": {"sites": {"Sn1": {"isomer_shift_mm_per_s": 2.6, "quadrupole_splitting_mm_per_s": -2.17, "Vzz_1e21_V_per_m2": 26.1, "asymmetry": 0.09, "Vzz_axis": "along c"}, "Sn2": {"isomer_shift_mm_per_s": 2.15, "quadrupole_splitting_mm_per_s": 1.42, "Vzz_1e21_V_per_m2": -16.4, "asymmetry": 0.5, "Vzz_axis": "along b"}, "Sn3": {"isomer_shift_mm_per_s": 2.27, "quadrupole_splitting_mm_per_s": 1.34, "Vzz_1e21_V_per_m2": -14.9, "asymmetry": 0.75, "Vzz_axis": "along c (towards a neighbouring Sn)"}, "Sn4": {"isomer_shift_mm_per_s": 2.27, "quadrupole_splitting_mm_per_s": 1.29, "Vzz_1e21_V_per_m2": -14.1, "asymmetry": 0.82, "Vzz_axis": "along c (towards a neighbouring Sn)"}, "Sn5": {"isomer_shift_mm_per_s": 2.31, "quadrupole_splitting_mm_per_s": 1.16, "Vzz_1e21_V_per_m2": -13.9, "asymmetry": 0.13, "Vzz_axis": "along c"}, "Sn6": {"isomer_shift_mm_per_s": 2.14, "quadrupole_splitting_mm_per_s": 1.31, "Vzz_1e21_V_per_m2": -15.3, "asymmetry": 0.44, "Vzz_axis": "along b"}, "Sn7": {"isomer_shift_mm_per_s": 2.27, "quadrupole_splitting_mm_per_s": 1.13, "Vzz_1e21_V_per_m2": -13.7, "asymmetry": 0.07, "Vzz_axis": "along c"}}, "mean_isomer_shift_mm_per_s": 2.26}, "structure": {"cell": {"a": 4.462, "b": 4.557, "c": 51.933}, "sites": [["La", "2a", 0, 0, 0], ["La", "4i", 0, 0, 0.3991], ["La", "4j", 0.5, 0, 0.3261], ["Sn", "2c", 0.5, 0.5, 0], ["Sn", "4i", 0, 0, 0.1187], ["Sn", "4i", 0, 0, 0.222], ["Sn", "4i", 0, 0, 0.2772], ["Sn", "4j", 0.5, 0, 0.0514], ["Sn", "4j", 0.5, 0, 0.155], ["Sn", "4j", 0.5, 0, 0.4495]], "relaxed_in": "r²SCAN", "starting_structure": "a guess, made by putting other elements into another crystal's structure, and relaxing or resizing it with learned potentials"}, "ground_state": {"method": "r²SCAN", "program": "dft", "energy_above_hull_meV_per_atom": 13, "magnetic_order": "none"}, "notes_on_the_results": {"notes": ["By Löwdin's projections, Sn1's valence shell holds 1.50 s and 2.36 p electrons, of which the p orbital along the axis of Vzz holds 0.61 electrons, and the two across it 0.87 each on average; Sn2's valence shell holds 1.42 s and 2.78 p electrons, of which the p orbital along the axis of Vzz holds 1.08 electrons, and the two across it 0.85 each on average; Sn6's valence shell holds 1.42 s and 2.78 p electrons, of which the p orbital along the axis of Vzz holds 1.08 electrons, and the two across it 0.85 each on average. These counts move charge from anions to cations, so they compare only between sites with like neighbours, and to about 0.03 electron. In our tests such counts followed large changes of a gradient, but not always those of about 10%. In a few test crystals an s electron was worth about +3.6 mm/s of shift, and a p electron −0.4."]}, "run_times": {"this_property": ["r²SCAN single point with electric field gradients, 2 runs (18 atoms): 23 s (169 k-points) and 55 s (384 k-points) on 16 vCPUs.", "r²SCAN single point (18 atoms, 169 k-points): 75 s on 16 vCPUs (Intel Xeon).", "Together these used 41 vCPU-minutes."]}}